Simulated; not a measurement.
{"formula": "KLiS2O7", "space_group": "P-1", "property": "refractive index and optical absorption", "method": {"name": "r²SCAN by independent particles, moved to HSE06's gap, without excitons, local fields, phonons or spin–orbit coupling", "program": "dft", "known_error": "In our tests on 54 crystals with direct gaps over 1.2 eV, it missed the refractive index measured below the gap by 3% on average, while Abbe numbers were about a quarter too high, and absorption near the edge was often only half the measured."}, "notes": ["The onsets share the error of HSE06's gap. In our tests on 19 crystals other than halides to which it gave over 6 eV, HSE06 missed the measured gap, mostly an edge of absorption, by 0.65 eV on average, and was usually too narrow.", "The remaining notes are on the crystal's structure and ground state.", "The gap in r²SCAN is typically 20 to 30% too narrow, by our tests."], "structure": {"cell": {"a": 5.34, "b": 7.384, "c": 7.488, "alpha": 102.68, "beta": 92.04, "gamma": 95.51}, "sites": [["K", "2i", 0.1938, 0.2847, 0.4301], ["Li", "2i", 0.1833, 0.1069, 0.894], ["S", "2i", 0.2997, 0.6988, 0.9014], ["S", "2i", 0.3097, 0.7834, 0.2934], ["O", "2i", 0.0979, 0.8939, 0.2978], ["O", "2i", 0.1223, 0.8393, 0.9075], ["O", "2i", 0.2257, 0.528, 0.7693], ["O", "2i", 0.2727, 0.6317, 0.0951], ["O", "2i", 0.2975, 0.6626, 0.4212], ["O", "2i", 0.4395, 0.2254, 0.0984], ["O", "2i", 0.4467, 0.1111, 0.7054]], "relaxed_in": "r²SCAN", "starting_structure": "a guess, made by putting other elements into another crystal's structure, and relaxing or resizing it with learned potentials"}, "values": {"refractive_index_at_long_wavelengths": 1.56, "electronic_permittivity": 2.45, "refractive_index_at_589_nm": 1.57, "refractive_index_at_589_nm_by_polarisation": {"at 20° from b": 1.57, "at 34° from a": 1.58, "at 37° from c": 1.58}, "birefringence_at_long_wavelengths": 0.01, "birefringence_at_589_nm": 0.011, "abbe_number": 83, "onset_of_direct_absorption_at_1_per_μm_eV": 8.81, "onset_above_band_gap_eV": 1.05, "onset_of_direct_absorption_at_10_per_μm_eV": 9.5, "direct_absorption_at_589_nm_per_μm": 0, "efficiency_of_an_ideal_solar_cell_0.5_μm_thick_by_direct_absorption_percent": 0.0}, "ground_state": {"method": "r²SCAN", "program": "dft", "energy_above_hull_meV_per_atom": 0, "magnetic_order": "none"}, "notes_on_the_results": {"notes": ["Every transition is moved up by 1.25 eV, which makes the least direct gap 7.76 eV, as in HSE06. That is also its band gap.", "The transition across r²SCAN's least direct gap, at Γ, is forbidden or nearly so: its Kane energy 2|p|²/m is under 0.01 eV. The first transition at that point whose mean Kane energy is 1 eV or more lies 1.78 eV higher.", "Direct absorption that is under 1 per μm, but can still matter in a thick piece, begins at the least direct gap of 7.76 eV.", "Some polarisation reaches 1 per μm at 8.74 eV, and at 8.90 eV all of them do, a spread of 0.16 eV. The first polarisation lies at 28° from a and the last at 20° from b, 88° apart.", "Up to 15 eV, the mean ε₂, smoothed by 0.1 eV, has peaks of 2.4 at 10.0 eV and 4.1 at 11.0 eV."]}, "run_times": {"this_property": ["HSE06 single point with band energies (22 atoms, 24 k-points, bands at 4 k-points): 20 s on 16 vCPUs (Intel Xeon).", "r²SCAN single point with independent-particle optics (22 atoms, 60 k-points, 30-point k-mesh for the optics, 138 bands, k·p interpolation between the k-points): 31 s on 16 vCPUs (Intel Xeon).", "r²SCAN single point with independent-particle optics (22 atoms, 60 k-points, 1 k-point for the optics, 48 empty bands): 10 s on 16 vCPUs (Intel Xeon).", "Together these used 16 vCPU-minutes."]}}